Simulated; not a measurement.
{"formula": "Sr3Pd3In8", "space_group": "C2/m", "property": "electric field gradients and quadrupole couplings", "method": {"name": "r²SCAN", "program": "our DFT code", "known_error": "In our tests on 74 crystals, 83 quadrupole couplings of various elements lay typically 10% from the measured ones, and within 25% four times in five, though small ones can be far off."}, "notes": ["The gradients are for atoms at rest. Vzz is the tensor's principal value of largest size. A coupling is the size of eQVzz/h, for the isotope's tabulated quadrupole moment Q (Stone, IAEA, INDC(NDS)-0833, 2021). A site's number counts its element's sites in the structure's order.", "Spin–orbit coupling is left out, which can move the gradients at and beside In. In our tests it moved some heavy elements' by next to nothing, and Bi's in Bi₂Se₃ by over half."], "caution": "Some of these results are doubtful; see the notes after them.", "structure": {"cell": {"a": 17.355, "b": 4.875, "c": 9.729, "beta": 123.61}, "sites": [["Sr", "2a", 0, 0, 0], ["Sr", "4i", 0.2845, 0, 0.2885], ["Pd", "2c", 0, 0, 0.5], ["Pd", "4i", 0.3432, 0, 0.0045], ["In", "4i", 0.1365, 0, 0.4326], ["In", "4i", 0.1481, 0, 0.858], ["In", "4i", 0.3476, 0, 0.7295], ["In", "4i", 0.4926, 0, 0.3277]], "relaxed_in": "r²SCAN", "starting_structure": "a calculated one from the Alexandria database"}, "values": {"sites": {"Sr1": {"Vzz_1e21_V_per_m2": 3.78, "asymmetry": 0.93, "isotope": "87Sr", "quadrupole_coupling_size_MHz": 27.9, "highest_NQR_line_MHz": 4.3}, "Sr2": {"Vzz_1e21_V_per_m2": -1.33, "asymmetry": 0.7, "isotope": "87Sr", "quadrupole_coupling_size_MHz": 9.82, "highest_NQR_line_MHz": 1.57}, "Pd1": {"Vzz_1e21_V_per_m2": -2.27, "asymmetry": 0.7, "isotope": "105Pd", "quadrupole_coupling_size_MHz": 36.2, "highest_NQR_line_MHz": 10.1}, "Pd2": {"Vzz_1e21_V_per_m2": -5.14, "asymmetry": 0.33, "isotope": "105Pd", "quadrupole_coupling_size_MHz": 82.0, "highest_NQR_line_MHz": 24.1}, "In1": {"Vzz_1e21_V_per_m2": -8.44, "asymmetry": 0.02, "Vzz_axis": "at 27° to its shortest bond (to Pd)", "isotope": "115In", "quadrupole_coupling_size_MHz": 158, "highest_NQR_line_MHz": 26.3}, "In2": {"Vzz_1e21_V_per_m2": -10.1, "asymmetry": 0.97, "isotope": "115In", "quadrupole_coupling_size_MHz": 188, "highest_NQR_line_MHz": 28.8}, "In3": {"Vzz_1e21_V_per_m2": 8.09, "asymmetry": 0.5, "Vzz_axis": "at 88° to its shortest bond (to Pd)", "isotope": "115In", "quadrupole_coupling_size_MHz": 151, "highest_NQR_line_MHz": 24.6}, "In4": {"Vzz_1e21_V_per_m2": -7.08, "asymmetry": 0.84, "Vzz_axis": "towards a neighbouring Pd", "isotope": "115In", "quadrupole_coupling_size_MHz": 132, "highest_NQR_line_MHz": 20.7}}}, "ground_state": {"method": "r²SCAN", "program": "our DFT code", "energy_above_hull_meV_per_atom": 54, "magnetic_order": "none"}, "notes_on_the_results": {"notes": ["By Löwdin's projections, In1's p orbital along the axis of Vzz holds 0.77 electrons, and the two across it 0.64 each on average; In2's p orbital along the axis of Vzz holds 0.72 electrons, and the two across it 0.63 each on average; In3's p orbital along the axis of Vzz holds 0.66 electrons, and the two across it 0.75 each on average. These counts move charge from anions to cations, so they compare only between sites with like neighbours, and to about 0.03 electron. In our tests an imbalance of under 0.2 electron followed the gradient poorly.", "The gradient at Pd1 and Pd2 is what is left of large parts that cancel. In our repeats of gradients over 0.3 × 10²¹ V/m² that passed our other checks, our DFT code's and VASP's sizes differed by over a quarter at 3 of 36 sites of Pd and 12 of 55 of Pt.", "At Sr1, Sr2, Pd1 and Pd2, a coarser mesh of k-points may change the gradient by up to a quarter, or by 0.04 × 10²¹ V/m² where it is small.", "Where the asymmetry is near 1, Vzz's sign and axis say little."]}, "run_times": {"this_property": ["Our DFT code, r²SCAN single point with electric field gradients, 2 runs (14 atoms): 17 s (640 k-points) and 22 s (240 k-points) on 16 vCPUs.", "Our DFT code, r²SCAN single point (14 atoms, 240 k-points): 45 s on 16 vCPUs (Intel Xeon).", "Together these used 22 vCPU-minutes."]}}